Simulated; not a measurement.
{"formula": "BiB2O4F", "space_group": "P3_2", "property": "point defect", "of": {"defect": "interstitial H"}, "method": {"name": "r²SCAN supercell at one k-point, searched from several starting structures in PBEsol, relaxed in VASP, given its energies by single points in our DFT code, corrected for its size, and set against HSE06's band edges", "program": "VASP 6.6.1 for the supercells' structures, with our DFT code for their energies, our DFT code for the band edges and the permittivity, and pydefect 0.10.1 for the correction", "known_error": "Hydrogen's levels were 0.07 eV from measured ones on average in eight semiconductors, though in wide gaps it came out deep where a shallow state is also seen; formation energies were 0.5 eV off for Schottky and Frenkel pairs, nearly all in halides, and a like calculation of neutral oxygen vacancies was 0.8 eV off. All those tests but the oxygen vacancies' had VASP's energies for the supercells, and not our DFT code's. The cells weren't relaxed again in our DFT code, which would usually change the energies only slightly."}, "notes": ["Charges from +1 to −3 were calculated, in a supercell of 72 atoms whose images lie 9.3 Å apart. There, at one mean-value k-point, away from Γ, VASP relaxed 17 defect structures with PBEsol, and then, with r²SCAN, the best at each charge that the defect held. A relaxation stops, often at its first step in the second functional, once it is predicted to gain under 4 meV more in the first or 8 meV in the second, and that gain is counted. One that runs out of steps may have up to 50 meV left. The size correction (after Kumagai and Oba) uses a static permittivity of 12.3 to 14.9 by axis.", "A charge more negative than −1 would be unusual for this defect, and isn't counted. Its last electrons may be trapped on the host's atoms beside it. Whether a charge more negative than −1 is stable isn't known, since that turns on an energy that this method can't give.", "Only its likeliest places were calculated, so a lower one may have been missed. Only the nearest neighbours are listed, so longer bonds may be left out. In such a compound of Bi, HSE06's gap may be too wide as well as too narrow, and the levels' depths err with it. The edges' error also passes into the formation energies of charged states, and of those with a shallow or localised carrier.", "The remaining notes are on the crystal's structure and ground state.", "With spin–orbit coupling a gap in r²SCAN is usually too narrow, so it needn't be nearer the real one than the gap without."], "caution": "Some of these results are doubtful; see the notes after them.", "values": {"host_band_gap_eV": 5.95, "stable_charges": [1, -1], "further_charges_may_be_stable": true, "transition_levels": [{"charges": "+1/-1", "above_valence_band_eV": 4.09, "below_conduction_band_eV": 1.86}], "formation_energy_with_fermi_level_at_valence_band_top_eV": {"+1": -1.91, "0": 3.13, "-1": 6.27}, "formation_energy_with_fermi_level_in_mid_gap_eV": 1.07, "growth_for_these_energies": {"favours_the_defect": "most", "chemical_potentials_from_elements_at_0_K_eV": {"H": -0.71}, "in_equilibrium_with": ["H₂ gas at 1000 K and 1 bar"]}}, "structure": {"cell": {"a": 6.722, "c": 6.47}, "sites": [["Bi", "3a", 0.0393, 0.4331, 0], ["B", "3a", 0.017, 0.3965, 0.4506], ["B", "3a", 0.0237, 0.9035, 0.0018], ["O", "3a", 0.0375, 0.0946, 0.886], ["O", "3a", 0.149, 0.5914, 0.3149], ["O", "3a", 0.1529, 0.3528, 0.6007], ["O", "3a", 0.3108, 0.1089, 0.6404], ["F", "3a", 0.5763, 0.1445, 0.9025]], "relaxed_in": "r²SCAN", "starting_structure": "a measured one from the Crystallography Open Database"}, "ground_state": {"method": "r²SCAN", "program": "our DFT code", "energy_above_hull_meV_per_atom": 0, "magnetic_order": "none"}, "notes_on_the_results": {"notes": ["Aligned by the mean electrostatic potential, HSE06's valence-band top lies 0.77 eV below r²SCAN's, and its conduction-band bottom 0.26 eV above r²SCAN's, whose gap is 4.92 eV with the supercell's settings. These values leave out spin–orbit coupling, which narrows the ground state's gap by 0.91 eV. Unless it is said below, a deep level stays put while those edges move, so its depth changes by that edge's shift.", "The formation energies and levels are from single points in our DFT code with r²SCAN, at the same k-point, on the structures that VASP relaxed: the perfect cell's and the defect's at charges of +1, 0, −1, −2 and −3. The elements' energies are our DFT code's too, as the chemical potentials are. The structures, the spins, the orbitals that decide which states count and the relaxation that follows a capture are VASP's. So are r²SCAN's own gap and band edges above.", "The level (+1/−1) takes more than one electron at once (negative U), and there the charge 0 lies 0.95 eV higher.", "At a charge of +1, it has 1 O at 0.99 Å. At a charge of −1, it has 1 Bi at 1.79 Å. At a charge of −3, it has 1 Bi at 1.82 Å, and one O atom has moved 1.1 Å away from it.", "The following capture's numbers are only for information, and aren't settled, since the energy of one of its two charges isn't. At a charge of −3 the defect can capture a hole from the valence-band top, which frees 5.26 eV. The atoms then move, by 4.7 amu^½ Å in mass-weighted distance, and give 1.26 eV to phonons, so the emission peaks at 4.00 eV. Of that relaxation, 0.45 eV is the correction for the cell's size, mostly for the ions' polarisation beyond it. The motion and its forces are only those within the cell. By the forces that set off that motion, the phonons' mean energy is 58 meV, and so the Huang–Rhys factor is 22. That makes the band 0.64 eV wide at half its height in the cold, and 0.71 eV at 300 K. The two states' parabolas cross 3.2 eV up, which is the classical barrier to capture without light. Any error in HSE06's gap passes into these energies. This capture is at the level (−2/−3), 5.26 eV above the valence-band top and 0.69 eV below the conduction-band bottom. That isn't among the levels above, since the state at a charge of −2 misses being stable by 0.09 eV where it comes nearest. In that state, with one unpaired electron and 50% of the atoms' spin on one Bi, it has 1 Bi at 1.81 Å, and one O atom has moved 0.9 Å away from it.", "These numbers aren't settled, and are only for information. With the Fermi level at the valence-band top, the formation energy came out at 11.72 eV at a charge of −2 and 16.98 eV at −3. Counted from the valence-band top, the runs put the level (−1/−3) at 5.36 eV.", "H₂ is taken as no richer than at 1000 K and 1 bar, and all else is at 0 K. Steam and hydrogen's other gaseous compounds are counted only as solids at 0 K, so in a crystal that hydrogen reduces easily the true formation energy is higher. With the Fermi level less than 1.91 eV above the valence-band top its energy is below zero, so it would form until it had pushed the Fermi level back.", "The remaining notes are on the crystal's structure and ground state.", "Without spin–orbit coupling, a wide gap in r²SCAN of an oxide of Bi is typically within about 10% of the measured edge of absorption."]}, "run_times": {"this_property": ["Our DFT code, r²SCAN single point, 7 runs: from 16 s (73 atoms, 1 k-point, charged cell) to 27 s (73 atoms, 1 k-point, spin-polarised, charged cell) on 4 vCPUs, summing to 2.3 min.", "Our DFT code, HSE06 single point with band energies (24 atoms, 3×3×3 k-mesh, bands at 4 k-points): 93 s on 16 vCPUs (AMD EPYC).", "Our DFT code, r²SCAN single point with band energies (24 atoms, 96 k-points, bands at 4 k-points): 23 s on 4 vCPUs (AMD EPYC).", "Our DFT code, r²SCAN DFPT Γ-point phonons, permittivity and Born charges with their ground state (24 atoms, 4×4×4 k-mesh, further k-points of its own for the field's response): 48 s on 16 vCPUs (AMD EPYC).", "pydefect, finite-size charge corrections, 21 runs: 2 to 3 s each on 4 vCPUs, summing to 53 s.", "Its runs, timed or not, include those on the perfect crystal, and any on an element, but not those behind its hull of competing phases."]}}